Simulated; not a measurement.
{"formula": "SiC", "space_group": "R3m", "property": "point defect", "of": {"defect": "As on Si's site", "site": ["Si", "3a", 0, 0, 0.4584]}, "method": {"name": "r²SCAN supercell at one k-point, searched from several starting structures in PBEsol, corrected for its size, and set against HSE06's band edges", "program": "VASP 6.6.1, with our DFT code for the band edges and the permittivity, and pydefect 0.10.1 for the correction"}, "notes": ["The remaining notes are on the crystal's structure and ground state.", "The gap in r²SCAN is typically 20 to 30% too narrow, by our tests."], "caution": "Some of these results are doubtful; see the notes after them.", "values": {"host_band_gap_eV": 2.61, "stable_charges": [1, 0], "transition_levels": [{"charges": "+1/0", "above_valence_band_eV": 2.54, "below_conduction_band_eV": 0.06, "kind": "shallow donor"}], "formation_energy_with_fermi_level_at_valence_band_top_eV": {"+1": 0.07, "0": 2.61}, "formation_energy_with_fermi_level_in_mid_gap_eV": 1.37, "growth_for_these_energies": {"favours_the_defect": "most", "chemical_potentials_from_elements_at_0_K_eV": {"As": 0.0, "Si": -0.6}, "in_equilibrium_with": ["elemental As", "elemental C"]}}, "measured": ["Measured on SiC (4H, P63mc): defect level below the conduction band 127 meV, or 0.127 eV (for As, donor, cubic site).", "Measured on SiC (4H, P63mc): defect level below the conduction band 66.8 meV (for As, donor, hexagonal site).", "Measured on SiC (4H, P63mc): defect level below the conduction band 67 meV (for As, donor, hexagonal site, Hall effect)."], "structure": {"cell": {"a": 3.079, "c": 60.41}, "sites": [["Si", "3a", 0, 0, 0], ["Si", "3a", 0, 0, 0.0834], ["Si", "3a", 0, 0, 0.2083], ["Si", "3a", 0, 0, 0.2917], ["Si", "3a", 0, 0, 0.4584], ["Si", "3a", 0, 0, 0.5833], ["Si", "3a", 0, 0, 0.7084], ["Si", "3a", 0, 0, 0.8333], ["C", "3a", 0, 0, 0.0312], ["C", "3a", 0, 0, 0.1146], ["C", "3a", 0, 0, 0.2395], ["C", "3a", 0, 0, 0.3229], ["C", "3a", 0, 0, 0.4896], ["C", "3a", 0, 0, 0.6147], ["C", "3a", 0, 0, 0.7397], ["C", "3a", 0, 0, 0.8646]], "relaxed_in": "r²SCAN", "starting_structure": "a measured one from the Crystallography Open Database"}, "ground_state": {"method": "r²SCAN", "program": "our DFT code", "energy_above_hull_meV_per_atom": 0, "magnetic_order": "none"}, "notes_on_the_results": {"notes": ["Charges from +1 to −1 were calculated, in a supercell of 144 atoms whose images lie 9.2 Å apart. There, at one mean-value k-point, away from Γ, VASP relaxed twelve defect structures with PBEsol, and then, with r²SCAN, the best at each charge that the defect held. A relaxation stops, often at its first step in the second functional, once it is predicted to gain under 4 meV more in the first or 8 meV in the second, and that gain is counted. One that runs out of steps may have up to 50 meV left. The size correction (after Kumagai and Oba) uses a static permittivity of 9.8 to 10.1 by axis. Of three sites it is on the one that is lowest at a charge of +1, by 0.04 and 0.04 eV in PBEsol. Its other charges were started only there, and on another site its levels may differ. Of the eight sites that Si has, only three were calculated.", "Aligned by the mean electrostatic potential, HSE06's valence-band top lies 0.49 eV below r²SCAN's, and its conduction-band bottom 0.02 eV above r²SCAN's, whose gap is 2.10 eV with the supercell's settings. Unless it is said below, a deep level stays put while those edges move, so its depth changes by that edge's shift.", "The level (+1/0) is shallow: no deeper state of its electron was found by a search that began in PBEsol, and a hydrogen-like model with a calculated band mass of 0.47 free-electron masses binds it by roughly 0.065 eV.", "At a charge of +1, it has 4 C at 1.93 Å, where Si had 4 C at 1.89 Å.", "At a charge of −1 the extra electrons spread widely from each of the search's usual starting structures that settled in PBEsol, whose conduction band lies too low. So four distorted starting structures were relaxed again at a k-point where that band lies 0.54 eV higher. None gave a settled structure with those electrons localised in the gap. A DX centre isn't ruled out.", "Only the nearest neighbours are listed, so longer bonds may be left out. HSE06 often makes so wide a gap too narrow, by a few tenths of an eV or, in the widest, by over 2 eV, so levels may lie further from one edge or both than is given, and one just inside the true gap may be missed. The edges' error also passes into the formation energies of charged states, and of those with a shallow or localised carrier."], "on_the_method": {"known_error": "Twenty donors' levels were 0.15 eV from measured ones on average, but the seven deeper than 0.1 eV were 0.4 off and the worst 1.4; formation energies were 0.5 eV off for Schottky and Frenkel pairs, nearly all in halides, and a like calculation of neutral oxygen vacancies was 0.8 eV off."}}, "run_times": {"this_property": ["Our DFT code, r²SCAN single point (16 atoms, 64 k-points): 6 s on 4 vCPUs (Intel Xeon 6975P-C).", "Our DFT code, HSE06 single point with band energies (16 atoms, 64 k-points, bands at 1 k-point): 32 s on 16 vCPUs (Intel Xeon).", "Our DFT code, r²SCAN single point with band energies (16 atoms, 121 k-points, bands at 4 k-points): 5 s on 4 vCPUs (AMD EPYC 9R45).", "Our DFT code, r²SCAN DFPT Γ-point phonons, permittivity and Born charges with their ground state (16 atoms, 64 k-points, further k-points of its own for the field's response): 25 s on 16 vCPUs (AMD EPYC).", "pydefect, finite-size charge corrections, 11 runs: 2 to 3 s each on 4 vCPUs (AMD EPYC), summing to 25 s.", "Its runs, timed or not, include those on the perfect crystal, and any on an element, but not those behind its hull of competing phases."]}}